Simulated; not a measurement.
{"formula": "C10H14Cl2MnN2O2", "space_group": "P-1", "property": "orbital make-up of the electronic states", "method": {"name": "r²SCAN+rVV10, with Löwdin's projections of the states", "program": "our DFT code", "known_error": "In our tests on 61 crystals, our DFT code and VASP agreed within 0.05 eV on a centre and 1 point on a share nine times in ten, but another choice of orbitals often changes a share by 10 to 60% of itself, and typically moves a centre by 0.1 eV, or by 0.3 for an early metal's d and 0.7 for a metal's p."}, "notes": ["Our DFT code projects the states on free atoms' orbitals, made orthogonal by Löwdin's method, and our own script averages over energy, so counts and shares are approximate.", "A shell's centre is the mean energy of the middle 80% of its filled states, over all its element's atoms, and its marks are the means around their 10% and 90% points. Its count includes its share of the bonds, so a formally empty shell has one too.", "What a shell has below the lowest energy that is counted, as in the 2s bands of N, O and F, is left out, so its count can be short.", "Energies are from the valence-band top, and states are counted down to −12 eV. A shell may have gaps between its marks, so its centre is a mean and needn't be a level. Weight in a distant band can pull a mark far out, and the centre too.", "The shares of the highest filled and the lowest empty state are means over any states that are degenerate with them. Those within 0.3 eV can differ, since a flatter band nearby can outweigh that state.", "The rest of the states lies in shells that aren't named, such as most elements' outer s, or in no orbital, as between the atoms. Most metals' empty p shells aren't projected on, so their neighbours' counts and shares take in part of that weight.", "The remaining notes are on the crystal's structure and ground state.", "Without a U, the gap in r²SCAN+rVV10 of a compound with moments on an open d shell can be several times too narrow.", "r²SCAN+rVV10 can choose the wrong magnetic order, or give one to a crystal that really has none."], "structure": {"cell": {"a": 6.147, "b": 6.544, "c": 8.542, "alpha": 108.33, "beta": 103.84, "gamma": 97.42}, "sites": [["N", "2i", 0.0299, 0.1507, 0.2786], ["H", "2i", 0.092, 0.3886, 0.7664], ["H", "2i", 0.2611, 0.4135, 0.05], ["H", "2i", 0.2922, 0.7876, 0.4493], ["H", "2i", 0.3201, 0.931, 0.7619], ["H", "2i", 0.3816, 0.2418, 0.3434], ["H", "2i", 0.4279, 0.2552, 0.0112], ["H", "2i", 0.4386, 0.4014, 0.6611], ["Mn", "1a", 0, 0, 0], ["C", "2i", 0.0754, 0.3213, 0.6298], ["C", "2i", 0.139, 0.7741, 0.4904], ["C", "2i", 0.1546, 0.8558, 0.6644], ["C", "2i", 0.2375, 0.2411, 0.3955], ["C", "2i", 0.2677, 0.3292, 0.5712], ["O", "2i", 0.2893, 0.2692, 0.0479], ["Cl", "2i", 0.2758, 0.7614, 0.0745]], "relaxed_in": "r²SCAN+rVV10", "starting_structure": "a measured one from the Crystallography Open Database"}, "values": {"filled_shells": {"N 2p": {"electrons_per_atom": 3.2, "centre_eV": -4.97, "lower_mark_eV": -8.2, "upper_mark_eV": -2.7}, "H 1s": {"electrons_per_atom": 0.6, "centre_eV": -7.16, "lower_mark_eV": -9.7, "upper_mark_eV": -4.2}, "Mn 3d": {"electrons_per_atom": 5.2, "centre_eV": -2.03, "lower_mark_eV": -4.4, "upper_mark_eV": -0.3}, "C 2p": {"electrons_per_atom": 2.7, "centre_eV": -5.78, "lower_mark_eV": -9.4, "upper_mark_eV": -2.5}, "O 2p": {"electrons_per_atom": 5.1, "centre_eV": -6.08, "lower_mark_eV": -9.4, "upper_mark_eV": -3.3}, "Cl 3p": {"electrons_per_atom": 5.7, "centre_eV": -2.87, "lower_mark_eV": -4.0, "upper_mark_eV": -2.1}}, "shares_within_0.3_eV_of_the_valence_band_top_percent": {"Mn 3d": 58, "N 2p": 17, "Cl 3p": 8, "O 2p": 4, "C 2p": 3, "H 1s": 2, "the rest": 9}, "shares_within_0.3_eV_of_the_conduction_band_bottom_percent": {"C 2p": 68, "N 2p": 21, "Mn 3d": 5, "H 1s": 1, "the rest": 5}, "shares_of_the_highest_filled_state_percent": {"Mn 3d": 58, "N 2p": 17, "Cl 3p": 8, "O 2p": 4, "C 2p": 3, "H 1s": 2, "the rest": 8}, "shares_of_the_lowest_empty_state_percent": {"C 2p": 66, "N 2p": 16, "Mn 3d": 12, "H 1s": 1, "the rest": 5}}, "ground_state": {"method": "r²SCAN+rVV10", "program": "our DFT code", "energy_above_hull_meV_per_atom": 165, "magnetic_order": "antiferromagnetic"}, "run_times": {"this_property": ["Our DFT code, r²SCAN+rVV10 single point with density of states (62 atoms, 48 k-points, 336-point k-mesh for the density of states, spin-polarised): 6.2 min on 16 vCPUs (Intel Xeon)."]}}